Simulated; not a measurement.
{"formula": "Sr7CaTi8O24", "space_group": "Pm-3m", "property": "orbital make-up of the electronic states", "method": {"name": "r²SCAN, with Löwdin's projections of the states", "program": "our DFT code", "known_error": "In our tests on 61 crystals, our DFT code and VASP agreed within 0.05 eV on a centre and 1 point on a share nine times in ten, but another choice of orbitals often changes a share by 10 to 60% of itself, and typically moves a centre by 0.1 eV, or by 0.3 for an early metal's d and 0.7 for a metal's p."}, "notes": ["Our DFT code projects the states on free atoms' orbitals, made orthogonal by Löwdin's method, and our own script averages over energy, so counts and shares are approximate.", "A shell's centre is the mean energy of the middle 80% of its filled states, over all its element's atoms, and its marks are the means around their 10% and 90% points. Its count includes its share of the bonds, so a formally empty shell has one too.", "What a shell has below the lowest energy that is counted, as in the 2s bands of N, O and F, is left out, so its count can be short.", "Energies are from the valence-band top, and states are counted down to −12 eV. A shell may have gaps between its marks, so its centre is a mean and needn't be a level. Weight in a distant band can pull a mark far out, and the centre too.", "The shares of the highest filled and the lowest empty state are means over any states that are degenerate with them. Those within 0.3 eV can differ, since a flatter band nearby can outweigh that state.", "The rest of the states lies in shells that aren't named, such as most elements' outer s, or in no orbital, as between the atoms. Most metals' empty p shells aren't projected on, so their neighbours' counts and shares take in part of that weight.", "The empty d shells of Sr and Ca are projected on for the shares, and not for the counts.", "The d shells of Sr and Ca are wide enough to take in part of the neighbours' states, so their weight in the filled states can be too high.", "The remaining notes are on the crystal's structure and ground state.", "The gap in r²SCAN is typically 20 to 30% too narrow, by our tests."], "values": {"filled_shells": {"Ti 3d": {"electrons_per_atom": 2.0, "centre_eV": -3.44, "lower_mark_eV": -4.4, "upper_mark_eV": -1.8}, "O 2p": {"electrons_per_atom": 5.1, "centre_eV": -2.33, "lower_mark_eV": -4.1, "upper_mark_eV": -0.6}}, "shares_within_0.3_eV_of_the_valence_band_top_percent": {"O 2p": 98, "Sr 4d": 1, "the rest": 1}, "shares_within_0.3_eV_of_the_conduction_band_bottom_percent": {"Ti 3d": 94, "O 2p": 3, "Sr 4d": 2}, "shares_of_the_highest_filled_state_percent": {"O 2p": 99, "the rest": 1}, "shares_of_the_lowest_empty_state_percent": {"Ti 3d": 95, "Sr 4d": 4, "Ca 3d": 1}}, "structure": {"cell": {"a": 7.8}, "sites": [["Sr", "1a", 0, 0, 0], ["Sr", "3c", 0, 0.5, 0.5], ["Sr", "3d", 0.5, 0, 0], ["Ca", "1b", 0.5, 0.5, 0.5], ["Ti", "8g", 0.2508, 0.2508, 0.2508], ["O", "12i", 0, 0.2508, 0.2508], ["O", "12j", 0.5, 0.2519, 0.2519]], "relaxed_in": "r²SCAN", "starting_structure": "a calculated one from the Materials Project"}, "ground_state": {"method": "r²SCAN", "program": "our DFT code", "energy_above_hull_meV_per_atom": 9, "magnetic_order": "none"}, "run_times": {"this_property": ["Our DFT code, r²SCAN single point with density of states, 2 runs (40 atoms, 4×4×4 k-mesh, 7×7×7 k-mesh for the density of states): 27 to 32 s each on 16 vCPUs (AMD EPYC).", "Of these, the runs added for the analysis of the shells (methods run: r²SCAN) used 7.2 vCPU-minutes.", "Of these, the runs added for the analysis of the band edges (methods run: r²SCAN) used 8.5 vCPU-minutes.", "A calculation may also rest on runs that weren't added for it."]}}